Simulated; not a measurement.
{"series": "The cleavage of fluorite-type NiSi2", "what_changes": "the plane", "about": "These values are gathered from the members' own records, and the series may have further members that aren't given here. A pair of members is compared in the methods that have both. The methods disagree on it if two put it in opposite orders, each by more than any stated margin, and it's otherwise too close to tell if one is within that margin. Signs are counted likewise. A percentage is null where the mean size is within the margin. Agreement between methods doesn't show that they're right.", "quantities": [{"quantity": "the lowest relaxed work of separation, in J/m²", "methods_and_checks": ["The work of separation is the energy to part the crystal at a cut, per unit area, and so is the sum of the two new faces' energies. The rigid one moves the two sides apart with no atom relaxed, and the traction is its slope with the opening. r²SCAN relaxed a member in VASP 6.6.1 (a patched build), and any other functional is a single point on its structures, strained to its own lattice but for HSE06 and r²SCAN+rVV10. The main method missed its check against published measurements, most of them taken from abstracts or at second hand: Griffith's toughness was off by 64% (1.3 MPa√m) at the median of 12 measured planes of metallic crystals, and too low in 9, as plastic flow adds to the real one, and the order was right in 60% of the pairs whose measurements differ by over 30%. The plane of lowest toughness was one that is seen to cleave most readily in 36 of 47 crystals."], "members": [{"member": "(1 1 1)", "r2SCAN": 2.3, "PBEsol": 2.48, "RPBE": 1.809, "r2SCAN+rVV10": 2.76}, {"member": "(1 0 0)", "r2SCAN": 2.98, "PBEsol": 3.17, "RPBE": 2.32, "r2SCAN+rVV10": 3.47}, {"member": "(1 1 0)", "r2SCAN": 2.48, "PBEsol": 2.7, "RPBE": 1.943, "r2SCAN+rVV10": 2.95}], "agreement": {"margin": 0.03, "all methods": {"on_each_member's_sign": {"agree": 3, "disagree": 0}, "on_each_pair's_order": {"agree": 3, "disagree": 0}}, "PBEsol against r2SCAN": {"on_each_member's_sign": {"agree": 3, "disagree": 0}, "on_each_pair's_order": {"agree": 3, "disagree": 0}, "mean_difference": 0.197, "mean_absolute_difference_as_percent_of_the_mean_size": 7.6, "mean_absolute_difference_in_changes_between_members_as_percent_of_their_mean_size": 5.9}, "RPBE against r2SCAN": {"on_each_member's_sign": {"agree": 3, "disagree": 0}, "on_each_pair's_order": {"agree": 3, "disagree": 0}, "mean_difference": -0.563, "mean_absolute_difference_as_percent_of_the_mean_size": 21.8, "mean_absolute_difference_in_changes_between_members_as_percent_of_their_mean_size": 24.9}, "r2SCAN+rVV10 against r2SCAN": {"on_each_member's_sign": {"agree": 3, "disagree": 0}, "on_each_pair's_order": {"agree": 3, "disagree": 0}, "mean_difference": 0.473, "mean_absolute_difference_as_percent_of_the_mean_size": 18.3, "mean_absolute_difference_in_changes_between_members_as_percent_of_their_mean_size": 4.4}}}, {"quantity": "the rigid work of separation, in J/m²", "methods_and_checks": ["The work of separation is the energy to part the crystal at a cut, per unit area, and so is the sum of the two new faces' energies. The rigid one moves the two sides apart with no atom relaxed, and the traction is its slope with the opening. r²SCAN relaxed a member in VASP 6.6.1 (a patched build), and any other functional is a single point on its structures, strained to its own lattice but for HSE06 and r²SCAN+rVV10. The main method missed its check against published measurements, most of them taken from abstracts or at second hand: Griffith's toughness was off by 64% (1.3 MPa√m) at the median of 12 measured planes of metallic crystals, and too low in 9, as plastic flow adds to the real one, and the order was right in 60% of the pairs whose measurements differ by over 30%. The plane of lowest toughness was one that is seen to cleave most readily in 36 of 47 crystals."], "members": [{"member": "(1 1 1)", "r2SCAN": 2.43, "PBEsol": 2.59, "RPBE": 1.913, "r2SCAN+rVV10": 2.9}, {"member": "(1 0 0)", "r2SCAN": 3.94, "PBEsol": 4.02, "RPBE": 3.11, "r2SCAN+rVV10": 4.42}, {"member": "(1 1 0)", "r2SCAN": 2.76, "PBEsol": 2.93, "RPBE": 2.18, "r2SCAN+rVV10": 3.23}], "agreement": {"margin": 0.03, "all methods": {"on_each_member's_sign": {"agree": 3, "disagree": 0}, "on_each_pair's_order": {"agree": 3, "disagree": 0}}, "PBEsol against r2SCAN": {"on_each_member's_sign": {"agree": 3, "disagree": 0}, "on_each_pair's_order": {"agree": 3, "disagree": 0}, "mean_difference": 0.137, "mean_absolute_difference_as_percent_of_the_mean_size": 4.5, "mean_absolute_difference_in_changes_between_members_as_percent_of_their_mean_size": 6.0}, "RPBE against r2SCAN": {"on_each_member's_sign": {"agree": 3, "disagree": 0}, "on_each_pair's_order": {"agree": 3, "disagree": 0}, "mean_difference": -0.642, "mean_absolute_difference_as_percent_of_the_mean_size": 21.1, "mean_absolute_difference_in_changes_between_members_as_percent_of_their_mean_size": 20.7}, "r2SCAN+rVV10 against r2SCAN": {"on_each_member's_sign": {"agree": 3, "disagree": 0}, "on_each_pair's_order": {"agree": 3, "disagree": 0}, "mean_difference": 0.473, "mean_absolute_difference_as_percent_of_the_mean_size": 15.6, "mean_absolute_difference_in_changes_between_members_as_percent_of_their_mean_size": 0.7}}}, {"quantity": "the peak of the rigid traction, in GPa", "methods_and_checks": ["The work of separation is the energy to part the crystal at a cut, per unit area, and so is the sum of the two new faces' energies. The rigid one moves the two sides apart with no atom relaxed, and the traction is its slope with the opening. r²SCAN relaxed a member in VASP 6.6.1 (a patched build), and any other functional is a single point on its structures, strained to its own lattice but for HSE06 and r²SCAN+rVV10. The main method missed its check against published measurements, most of them taken from abstracts or at second hand: Griffith's toughness was off by 64% (1.3 MPa√m) at the median of 12 measured planes of metallic crystals, and too low in 9, as plastic flow adds to the real one, and the order was right in 60% of the pairs whose measurements differ by over 30%. The plane of lowest toughness was one that is seen to cleave most readily in 36 of 47 crystals."], "members": [{"member": "(1 1 1)", "r2SCAN": 24.7, "PBEsol": 23.2, "RPBE": 20.1, "r2SCAN+rVV10": 25.6}, {"member": "(1 0 0)", "r2SCAN": 26.6, "PBEsol": 26.1, "RPBE": 21.6, "r2SCAN+rVV10": 27.6}, {"member": "(1 1 0)", "r2SCAN": 23.9, "PBEsol": 23.8, "RPBE": 20.3, "r2SCAN+rVV10": 24.8}], "agreement": {"margin": 0.3, "all methods": {"on_each_member's_sign": {"agree": 3, "disagree": 0}, "on_each_pair's_order": {"agree": 2, "disagree": 1}}, "PBEsol against r2SCAN": {"on_each_member's_sign": {"agree": 3, "disagree": 0}, "on_each_pair's_order": {"agree": 2, "disagree": 1}, "mean_difference": -0.7, "mean_absolute_difference_as_percent_of_the_mean_size": 2.8, "mean_absolute_difference_in_changes_between_members_as_percent_of_their_mean_size": 51.9}, "RPBE against r2SCAN": {"on_each_member's_sign": {"agree": 3, "disagree": 0}, "on_each_pair's_order": {"agree": 2, "disagree": 0, "too_close_to_tell": 1}, "mean_difference": -4.4, "mean_absolute_difference_as_percent_of_the_mean_size": 17.6, "mean_absolute_difference_in_changes_between_members_as_percent_of_their_mean_size": 51.9}, "r2SCAN+rVV10 against r2SCAN": {"on_each_member's_sign": {"agree": 3, "disagree": 0}, "on_each_pair's_order": {"agree": 3, "disagree": 0}, "mean_difference": 0.933, "mean_absolute_difference_as_percent_of_the_mean_size": 3.7, "mean_absolute_difference_in_changes_between_members_as_percent_of_their_mean_size": 3.7}}}, {"quantity": "Griffith's toughness at its least, in MPa√m", "methods_and_checks": ["The work of separation is the energy to part the crystal at a cut, per unit area, and so is the sum of the two new faces' energies. The rigid one moves the two sides apart with no atom relaxed, and the traction is its slope with the opening. r²SCAN relaxed a member in VASP 6.6.1 (a patched build), and any other functional is a single point on its structures, strained to its own lattice but for HSE06 and r²SCAN+rVV10. The main method missed its check against published measurements, most of them taken from abstracts or at second hand: Griffith's toughness was off by 64% (1.3 MPa√m) at the median of 12 measured planes of metallic crystals, and too low in 9, as plastic flow adds to the real one, and the order was right in 60% of the pairs whose measurements differ by over 30%. The plane of lowest toughness was one that is seen to cleave most readily in 36 of 47 crystals."], "members": [{"member": "(1 1 1)", "r2SCAN": 0.66}, {"member": "(1 0 0)", "r2SCAN": 0.7}, {"member": "(1 1 0)", "r2SCAN": 0.64}]}]}